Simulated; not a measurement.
{"formula": "SrAg2Sn2", "space_group": "P4/nmm", "property": "orbital make-up of the electronic states", "method": {"name": "r²SCAN, with Löwdin's projections of the states", "program": "our DFT code", "known_error": "In our tests on 61 crystals, our DFT code and VASP agreed within 0.05 eV on a centre and 1 point on a share nine times in ten, but another choice of orbitals often changes a share by 10 to 60% of itself, and typically moves a centre by 0.1 eV, or by 0.3 for an early metal's d and 0.7 for a metal's p."}, "notes": ["Our DFT code projects the states on free atoms' orbitals, made orthogonal by Löwdin's method, and our own script averages over energy, so counts and shares are approximate.", "A shell's centre is the mean energy of the middle 80% of its filled states, over all its element's atoms, and its marks are the means around their 10% and 90% points. Its count includes its share of the bonds, so a formally empty shell has one too.", "Energies are from the Fermi level, and states are counted down to −12 eV, or −17 for Sn 5s and Sn 5p. A shell may have gaps between its marks, so its centre is a mean and needn't be a level. Weight in a distant band can pull a mark far out, and the centre too.", "Densities of states are of both spins, and are converged to about 5%, except beside narrow peaks and in dips. Those at the Fermi level are averaged over about 0.1 eV, so beside a steep edge they take in its tail.", "The rest of the states lies in shells that aren't named, such as most elements' outer s, or in no orbital, as between the atoms. Most metals' empty p shells aren't projected on, so their neighbours' counts and shares take in part of that weight.", "The empty d shell of Sr is projected on for the shares, and not for the counts.", "The d shell of Sr is wide enough to take in part of the neighbours' states, so its weight at the Fermi level can be too high.", "These states are calculated without spin–orbit coupling, which would split Sn 5p."], "values": {"filled_shells": {"Ag 4d": {"electrons_per_atom": 9.8, "centre_eV": -5.12, "lower_mark_eV": -5.7, "upper_mark_eV": -4.2}, "Sn 5s": {"electrons_per_atom": 1.6, "centre_eV": -7.26, "lower_mark_eV": -9.2, "upper_mark_eV": -2.4}, "Sn 5p": {"electrons_per_atom": 3.3, "centre_eV": -2.42, "lower_mark_eV": -5.8, "upper_mark_eV": -0.4}}, "states_at_the_fermi_level_per_eV_per_atom": 0.39, "mean_states_per_eV_per_atom_in_ranges_from_the_fermi_level": {"−1.5 to 0 eV": 0.48, "−0.3 to 0 eV": 0.45, "0 to 0.3 eV": 0.38, "0 to 1.5 eV": 0.29}, "shares_at_the_fermi_level_percent": {"Sn 5p": 59, "Sr 4d": 18, "Ag 4d": 8, "Sn 5s": 6, "the rest": 9}, "states_at_the_fermi_level_per_eV_per_atom_of_its_element": {"Sr 4d": 0.36, "Ag 4d": 0.077, "Sn 5s": 0.058, "Sn 5p": 0.58}}, "structure": {"origin_choice": 2, "cell": {"a": 4.671, "c": 11.689}, "sites": [["Sr", "2c", 0.25, 0.25, 0.2417], ["Ag", "2a", 0.75, 0.25, 0], ["Ag", "2c", 0.25, 0.25, 0.6389], ["Sn", "2b", 0.75, 0.25, 0.5], ["Sn", "2c", 0.25, 0.25, 0.8703]], "relaxed_in": "r²SCAN", "starting_structure": "a calculated one from the Open Quantum Materials Database"}, "ground_state": {"method": "r²SCAN", "program": "our DFT code", "energy_above_hull_meV_per_atom": 21, "magnetic_order": "none"}, "notes_on_the_results": {"notes": ["Within 1.5 eV of the Fermi level the density of states, per eV and atom and averaged over about 0.1 eV, is highest (0.55) at −0.95 eV. It stays above half of that from −2.88 to +0.83 eV, which reaches beyond those 1.5 eV. Within 1.5 eV of the Fermi level it is lowest (0.15) at +1.10 eV.", "The remaining notes are on the crystal's structure and ground state.", "The crystal lies 21 meV per atom above another structure of this formula, a measured one (COD 7209363) in space group I4/mmm."]}, "run_times": {"this_property": ["Our DFT code, r²SCAN single point with density of states, 2 runs (10 atoms, 192 k-points, 1,176-point k-mesh for the density of states): 15 to 28 s each on 16 vCPUs.", "Of these, the runs added for the analysis of the shells (methods run: r²SCAN) used 4.0 vCPU-minutes.", "Of these, the runs added for the analysis of the Fermi level (methods run: r²SCAN) used 7.5 vCPU-minutes.", "A calculation may also rest on runs that weren't added for it."]}}